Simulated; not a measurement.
{"formula": "RbNa3Li12Si4O16", "space_group": "I4/m", "property": "elastic stiffness", "method": {"name": "r²SCAN, from the stresses under strains of about 1% with the atoms relaxed, at 0 K", "program": "dft", "known_error": "In our tests of r²SCAN on semiconductors and insulators without moments, the bulk modulus was typically 6% from the measured one (167 crystals), and the shear modulus 4%, mostly too high (57)."}, "notes": ["The constants are the independent ones, in Voigt's notation, with x along a and y in the plane of a and b.", "The first three moduli are a polycrystal's, as Hill's means of Reuss's and Voigt's bounds, and they give the sound speeds and the Debye temperature. The hydrostatic bulk modulus is a single crystal's, in the limit of zero pressure. The minimum conductivity is Cahill's estimate of what vibrations alone would carry in the same solid fully disordered, at high temperature, and isn't the crystal's.", "An elastically stable crystal can still have unstable vibrations.", "The remaining notes are on the crystal's structure and ground state.", "The gap in r²SCAN is typically 20 to 30% too narrow, by our tests."], "structure": {"cell": {"a": 10.843, "c": 6.285}, "sites": [["Rb", "2a", 0, 0, 0], ["Na", "2b", 0, 0, 0.5], ["Na", "4d", 0, 0.5, 0.25], ["Li", "8h", 0.0733, 0.2851, 0], ["Li", "16i", 0.1071, 0.7658, 0.256], ["Si", "8h", 0.2197, 0.5748, 0], ["O", "8h", 0.1067, 0.6739, 0], ["O", "8h", 0.161, 0.4347, 0], ["O", "16i", 0.084, 0.1964, 0.2837]], "relaxed_in": "r²SCAN", "starting_structure": "a calculated one from the Materials Project"}, "values": {"bulk_modulus_GPa": 77.5, "shear_modulus_GPa": 42.4, "young_modulus_GPa": 108, "poisson_ratio": 0.27, "elastically_stable": true, "elastic_constants_GPa": {"C11": 117, "C12": 57.3, "C13": 51.9, "C33": 142, "C44": 44.7, "C66": 54.6, "C16": 0.1}, "density_g_per_cm3": 2.72, "hydrostatic_bulk_modulus_GPa": 77.3, "bulk_modulus_bounds_GPa": [77.3, 77.7], "shear_modulus_bounds_GPa": [41.6, 43.2], "universal_anisotropy_index": 0.2, "bulk_over_shear_modulus": 1.83, "young_moduli_along_x_y_z_GPa": [83.5, 83.5, 111], "linear_compressibilities_along_x_y_z_per_TPa": [4.64, 4.64, 3.64], "longitudinal_sound_speed_km_per_s": 7.01, "transverse_sound_speed_km_per_s": 3.95, "mean_sound_speed_km_per_s": 4.39, "debye_temperature_K": 601, "minimum_lattice_thermal_conductivity_W_per_m_K": 1.8}, "ground_state": {"method": "r²SCAN", "program": "dft", "energy_above_hull_meV_per_atom": 0, "magnetic_order": "none"}, "run_times": {"this_property": ["r²SCAN relaxation in a fixed cell for the elastic constants, 5 runs (36 atoms, 48 k-points): from 9 s (1 step) to 28 s (5 steps) on 16 vCPUs (AMD EPYC), summing to 1.7 min."]}}